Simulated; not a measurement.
{"material": "amorphous Zr₀.₈La₀.₂O₁.₃₈N₀.₃₅ on GaN", "family": "amorphous insulators on GaN and silicon carbide", "design": {"channel": "GaN", "host": "Zr", "guest": "La", "share": 0.2, "nitrogen": 0.2}, "what": "one cell of amorphous Zr₀.₈La₀.₂O₁.₃₈N₀.₃₅", "formula": "La7Zr29N13O49", "method": "Quenched from the melt with the learned potential PET-MAD, which also gave the vibrations, and relaxed with its cell in r²SCAN (our DFT code). The gap with vibrations is from one snapshot, so its difference from the gap at rest is noisy. A gap is at Γ. It passes over one filled level for every 20 anions, and up to as many empty ones that are spread over fewer than ten atoms. The optical permittivity is from r²SCAN in VASP.", "check_against_measurements": {"summary": "Barriers for holes were compared with 18 photoemission values from three groups, mostly of simple oxides on GaN. A change of insulator within one group's values was 0.63 eV off, against 1.03 eV for predicting no change, but among the metal oxides alone it was hardly better than predicting no change. Barriers for electrons failed the same check (1.6 eV off, no better than no change), and oxynitrides, the interface's own dipole and the other properties are unchecked.", "properties": {"barrier for holes": {"bar": "missed, with an error in a change of 0.63 eV, where 0.5 was allowed and predicting no change gives 1.03", "least_change_taken_as_resolved": "0.65 eV"}}, "failed": {"barrier for electrons": "an error in a change of 1.63 eV, against a bar of 0.50 and 1.60 for predicting no change"}}, "known_limit": "Against 12 measured cases on GaN and SiC, ten of this method's conduction edges were within about 0.8 eV, as often high as low. MgO's was about 3 eV too low, and that of an oxide of Al and Ti 1.5 eV too high. So a change in the barrier for electrons between insulators was no better than predicting none.", "caveats": ["By our own rule, a cell is partly crystallised if its cations' strongest Bragg peak is over half a perfect crystal's. Glassy ones have 0.15 to 0.4 of it, and some lie between.", "The hybrid's gaps of these glasses can miss those of real films by about 2 eV either way. Silica's is 9.9 eV against a measured 8.9 (Afanas'ev and Stesmans, 2000), and MgO's barriers on GaN are 2.3 eV for holes and 0.1 for electrons, against a measured 1.2 and 2.8 (Supardan and colleagues, 2019)."], "quench_ps": 13.8, "partly_crystallised": false, "density_g_cm3": 5.506, "optical_permittivity_zz": 5.084, "gap_ev": {"r2scan": 3.183, "hse06": 4.036, "dielectric_dependent_pbe0": 4.355, "dielectric_dependent_pbe0_with_vibrations": 4.195}, "cations": {"La": {"anions_around": 7.571, "median_bond_angstrom": 2.575}, "Zr": {"anions_around": 6.0, "median_bond_angstrom": 2.136}}, "largest_force_left_ev_angstrom": 0.07, "structure_from_learned_potential": {"lattice_angstrom": [[11.121, 0.0, 0.0], [0.0, 11.121, 0.0], [0.0, 0.0, 11.121]], "sites_fractional": [["La", 0.4287, 0.9308, 0.8787], ["O", 0.8271, 0.4448, 0.4302], ["N", 0.5504, 0.1921, 0.1051], ["Zr", 0.0497, 0.7261, 0.2191], ["Zr", 0.9202, 0.6997, 0.7244], ["Zr", 0.232, 0.1956, 0.2746], ["Zr", 0.3594, 0.4422, 0.6097], ["Zr", 0.8684, 0.6314, 0.4337], ["O", 0.6223, 0.0212, 0.2847], ["N", 0.2605, 0.622, 0.0074], ["O", 0.5884, 0.4017, 0.3145], ["Zr", 0.5414, 0.1786, 0.6577], ["N", 0.1881, 0.2237, 0.7913], ["O", 0.4334, 0.5498, 0.1701], ["N", 0.4464, 0.3869, 0.9714], ["Zr", 0.998, 0.1437, 0.7547], ["Zr", 0.1241, 0.7379, 0.9363], ["O", 0.0017, 0.0786, 0.9336], ["La", 0.0148, 0.3496, 0.4641], ["Zr", 0.4643, 0.9222, 0.4299], ["N", 0.5678, 0.7856, 0.5058], ["O", 0.0804, 0.636, 0.796], ["O", 0.8221, 0.9503, 0.0908], ["O", 0.0413, 0.6072, 0.3845], ["Zr", 0.4661, 0.7008, 0.6458], ["La", 0.0866, 0.431, 0.7867], ["O", 0.5795, 0.9479, 0.0524], ["O", 0.1687, 0.1745, 0.4385], ["Zr", 0.1574, 0.0068, 0.0232], ["La", 0.0043, 0.9689, 0.4562], ["La", 0.7281, 0.4486, 0.6455], ["O", 0.919, 0.4452, 0.1725], ["O", 0.474, 0.1609, 0.8451], ["O", 0.9538, 0.2994, 0.6842], ["Zr", 0.6938, 0.8793, 0.6083], ["Zr", 0.7629, 0.399, 0.2589], ["O", 0.329, 0.7551, 0.7507], ["Zr", 0.3215, 0.2561, 0.9189], ["O", 0.3074, 0.1285, 0.0515], ["N", 0.7982, 0.2169, 0.2564], ["Zr", 0.8438, 0.5284, 0.0066], ["O", 0.7474, 0.1411, 0.9554], ["O", 0.9688, 0.8265, 0.8725], ["O", 0.9346, 0.5507, 0.607], ["O", 0.7687, 0.8283, 0.7851], ["Zr", 0.248, 0.4876, 0.1595], ["Zr", 0.46, 0.0362, 0.1562], ["O", 0.736, 0.6809, 0.0391], ["O", 0.9143, 0.1634, 0.4676], ["N", 0.808, 0.5831, 0.8274], ["O", 0.1014, 0.0457, 0.6386], ["O", 0.637, 0.307, 0.761], ["Zr", 0.7201, 0.1019, 0.134], ["O", 0.5569, 0.8392, 0.744], ["Zr", 0.4103, 0.5571, 0.9067], ["Zr", 0.2146, 0.8886, 0.6814], ["N", 0.2295, 0.6472, 0.2503], ["N", 0.0834, 0.7946, 0.5879], ["O", 0.6736, 0.2477, 0.5429], ["O", 0.3215, 0.8486, 0.5113], ["N", 0.545, 0.5932, 0.778], ["O", 0.0965, 0.8535, 0.0928], ["O", 0.3445, 0.334, 0.2326], ["O", 0.3331, 0.9084, 0.0849], ["O", 0.5316, 0.5147, 0.5588], ["Zr", 0.7424, 0.1321, 0.4271], ["O", 0.1292, 0.848, 0.3414], ["Zr", 0.1862, 0.7148, 0.4557], ["La", 0.5206, 0.5972, 0.3706], ["O", 0.0955, 0.1405, 0.1645], ["Zr", 0.8537, 0.96, 0.9064], ["N", 0.6905, 0.4098, 0.067], ["Zr", 0.02, 0.3068, 0.1022], ["O", 0.4738, 0.811, 0.2729], ["O", 0.7932, 0.9614, 0.4753], ["O", 0.1776, 0.3606, 0.0215], ["Zr", 0.2467, 0.1786, 0.6174], ["O", 0.7216, 0.6151, 0.3134], ["O", 0.8499, 0.0431, 0.741], ["Zr", 0.6584, 0.7032, 0.8724], ["O", 0.8072, 0.7371, 0.5718], ["O", 0.0004, 0.6395, 0.0576], ["O", 0.1215, 0.3608, 0.2556], ["N", 0.4095, 0.2672, 0.5843], ["O", 0.4888, 0.7187, 0.9844], ["O", 0.8951, 0.7756, 0.3068], ["N", 0.2016, 0.9136, 0.8729], ["La", 0.7058, 0.8068, 0.2019], ["O", 0.5772, 0.0276, 0.5469], ["O", 0.3269, 0.6078, 0.5256], ["Zr", 0.5099, 0.3712, 0.1545], ["O", 0.3651, 0.0619, 0.3148], ["O", 0.3085, 0.4641, 0.7799], ["Zr", 0.3632, 0.7339, 0.133], ["O", 0.1895, 0.3783, 0.5827], ["O", 0.3469, 0.032, 0.6686], ["Zr", 0.6243, 0.2765, 0.9372], ["O", 0.9456, 0.3741, 0.9492]]}, "structure_after_r2scan": {"lattice_angstrom": [[11.372, 0.079, 0.025], [0.079, 10.99, -0.022], [0.025, -0.022, 11.062]], "sites_fractional": [["La", 0.4234, 0.933, 0.8754], ["O", 0.8286, 0.4444, 0.4294], ["N", 0.5479, 0.1924, 0.1027], ["Zr", 0.046, 0.7291, 0.2195], ["Zr", 0.917, 0.6988, 0.729], ["Zr", 0.2333, 0.1968, 0.2773], ["Zr", 0.3549, 0.441, 0.6045], ["Zr", 0.8711, 0.6304, 0.4354], ["O", 0.623, 0.022, 0.2822], ["N", 0.2625, 0.6252, 0.0068], ["O", 0.5907, 0.4045, 0.3128], ["Zr", 0.5432, 0.1841, 0.6548], ["N", 0.1928, 0.2177, 0.7918], ["O", 0.429, 0.5517, 0.1767], ["N", 0.4492, 0.3917, 0.9739], ["Zr", 0.0094, 0.1391, 0.7598], ["Zr", 0.1211, 0.7364, 0.9377], ["O", 0.0018, 0.0801, 0.9406], ["La", 0.0122, 0.3486, 0.4703], ["Zr", 0.4575, 0.9249, 0.4338], ["N", 0.5648, 0.7859, 0.5072], ["O", 0.0763, 0.6346, 0.7969], ["O", 0.8185, 0.9503, 0.0915], ["O", 0.04, 0.6065, 0.3827], ["Zr", 0.47, 0.6972, 0.6471], ["La", 0.0925, 0.4291, 0.7881], ["O", 0.5774, 0.9462, 0.0508], ["O", 0.1684, 0.1777, 0.4395], ["Zr", 0.1608, 0.0088, 0.0215], ["La", 0.9959, 0.9625, 0.463], ["La", 0.7229, 0.4558, 0.6487], ["O", 0.9162, 0.4417, 0.1724], ["O", 0.475, 0.1624, 0.8392], ["O", 0.9673, 0.2944, 0.6836], ["Zr", 0.6893, 0.8779, 0.6084], ["Zr", 0.7624, 0.3981, 0.2576], ["O", 0.3316, 0.7474, 0.7497], ["Zr", 0.3276, 0.2605, 0.9127], ["O", 0.3121, 0.1269, 0.0397], ["N", 0.7914, 0.2151, 0.2562], ["Zr", 0.8427, 0.5271, 0.0071], ["O", 0.7421, 0.1388, 0.9508], ["O", 0.9659, 0.8244, 0.8741], ["O", 0.9334, 0.5487, 0.6076], ["O", 0.7641, 0.8342, 0.7897], ["Zr", 0.2489, 0.4875, 0.1592], ["Zr", 0.4612, 0.0352, 0.1546], ["O", 0.7349, 0.6799, 0.044], ["O", 0.9104, 0.1617, 0.4639], ["N", 0.8049, 0.5846, 0.8283], ["O", 0.1065, 0.0422, 0.6354], ["O", 0.637, 0.3104, 0.7609], ["Zr", 0.716, 0.1024, 0.1317], ["O", 0.5556, 0.8364, 0.7473], ["Zr", 0.411, 0.5614, 0.9047], ["Zr", 0.2137, 0.8817, 0.6784], ["N", 0.2251, 0.6506, 0.2491], ["N", 0.0849, 0.7884, 0.5865], ["O", 0.6716, 0.2517, 0.5407], ["O", 0.3173, 0.8454, 0.5057], ["N", 0.5513, 0.5927, 0.7821], ["O", 0.1004, 0.8552, 0.0934], ["O", 0.3459, 0.3337, 0.2346], ["O", 0.3338, 0.9105, 0.0835], ["O", 0.5286, 0.5172, 0.5628], ["Zr", 0.7417, 0.1322, 0.426], ["O", 0.1227, 0.8514, 0.3421], ["Zr", 0.1869, 0.7119, 0.4487], ["La", 0.5227, 0.5997, 0.3711], ["O", 0.1036, 0.1423, 0.1631], ["Zr", 0.8539, 0.9629, 0.9062], ["N", 0.6933, 0.4089, 0.0654], ["Zr", 0.0269, 0.3093, 0.1002], ["O", 0.4699, 0.8151, 0.275], ["O", 0.7868, 0.9585, 0.4752], ["O", 0.181, 0.364, 0.018], ["Zr", 0.2488, 0.1743, 0.6156], ["O", 0.7222, 0.619, 0.3192], ["O", 0.8642, 0.0425, 0.7398], ["Zr", 0.655, 0.708, 0.8784], ["O", 0.8059, 0.7361, 0.5753], ["O", 0.0013, 0.639, 0.0596], ["O", 0.1249, 0.3644, 0.2527], ["N", 0.4074, 0.2647, 0.5807], ["O", 0.4877, 0.7186, 0.9876], ["O", 0.895, 0.7782, 0.3098], ["N", 0.1977, 0.9098, 0.8695], ["La", 0.7071, 0.8096, 0.2085], ["O", 0.5756, 0.0283, 0.5495], ["O", 0.3295, 0.6053, 0.5152], ["Zr", 0.5077, 0.3701, 0.1582], ["O", 0.367, 0.0639, 0.3156], ["O", 0.3156, 0.457, 0.7801], ["Zr", 0.3599, 0.7356, 0.1356], ["O", 0.1901, 0.3797, 0.5834], ["O", 0.3453, 0.0236, 0.6634], ["Zr", 0.6239, 0.2808, 0.9374], ["O", 0.9521, 0.3763, 0.9478]]}, "run_times": ["r²SCAN and HSE06 on the channel's crystal in our DFT code (4 atoms): 11 s on 16 vCPUs (Intel Xeon).", "melt, quench and vibrations of the glass with PET-MAD, 6 runs (98 atoms): 1,584 to 4,867 s each on 4 vCPUs (AMD EPYC).", "r²SCAN relaxation of the glass in our DFT code, 6 runs (98 atoms): 214 to 566 s each on 16 vCPUs (Intel Xeon).", "levels of the glass in our DFT code, once with HSE06 and twice with dielectric-dependent PBE0, 6 runs (98 atoms): 334 to 629 s each on 16 vCPUs (Intel Xeon).", "melt and quench of the insulator on the channel with PET-MAD, 10 runs (285 atoms): 766 to 1,573 s each on 16 vCPUs (AMD EPYC, Intel Xeon).", "r²SCAN relaxation of the stack in our DFT code, 10 runs (375 atoms): 398 to 1,068 s each on 16 vCPUs (Intel Xeon)."]}